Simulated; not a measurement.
{"formula": "KCuTeBr6", "space_group": "C2", "property": "spin–orbit splittings at the band edges", "method": {"name": "r²SCAN with spin–orbit coupling", "program": "dft", "known_error": "In our tests on 11 semiconductors with no atom heavier than tellurium, r²SCAN's split-off energies were typically 5% under the measured ones (in Carrier and Wei, arXiv:cond-mat/0403409), while its gaps are usually too narrow, and its spin splittings have had only one test against measurement (Sakano et al., arXiv:1205.3005)."}, "notes": ["The bands, and so the gap, were made self-consistent with spin–orbit coupling, with no atom moved.", "Coordinates of k are in the reciprocal axes of the conventional cell.", "The remaining notes are on the crystal's structure and ground state.", "r²SCAN binds monovalent Cu in halides too weakly against divalent Cu and the metal, by 0.3 to 0.5 eV for each Cu atom in our tests against measurement. So it makes the real CuCl, CuBr and CuI unstable, and halides with less Cu too stable.", "r²SCAN+rVV10 puts Cu's and Ag's filled d levels too high, so such a compound's gap is typically 1 to 2 eV too narrow, and can close.", "With spin–orbit coupling a gap in r²SCAN+rVV10 is usually too narrow, so it needn't be nearer the real one than the gap without."], "structure": {"cell": {"a": 6.689, "b": 12.936, "c": 6.888, "beta": 97.1}, "sites": [["K", "2a", 0, 0, 0], ["Cu", "2b", 0, 0.3977, 0.5], ["Te", "2b", 0, 0.6892, 0.5], ["Br", "4c", 0.156, 0.5266, 0.2961], ["Br", "4c", 0.1996, 0.2077, 0.2061], ["Br", "4c", 0.2142, 0.8269, 0.3035]], "relaxed_in": "r²SCAN+rVV10", "starting_structure": "a calculated one from the Alexandria database"}, "values": {"r²SCAN_gap_without_the_coupling_eV": 1.27, "r²SCAN_gap_with_the_coupling_eV": 1.06, "valence_top_at": "near k = (0.06, 0, −0.22)", "conduction_bottom_at": "near k = (0.17, 0, −0.33)", "valence_spin_splitting_meV": 16, "conduction_spin_splitting_meV": 250}, "ground_state": {"method": "r²SCAN+rVV10", "program": "dft", "energy_above_hull_meV_per_atom": 70, "magnetic_order": "none"}, "notes_on_the_results": {"notes": ["Without the coupling, neither edge is a threefold level that lies clear of the other bands, so no split-off energy is given.", "Spins at the valence edge: the band's two branches lie 16 meV apart, with their spins along [1 0 2]. The edge is a valley away from the k-points at which time reversal makes them meet, so it has no linear coefficient. Of such points the band comes nearest to the edge at Γ, 11 meV lower, near which its branches part by 2αk, with α of 0.10 eV Å roughly along [3 0 −1], under 0.05 roughly along [1 0 3], and next to nothing at right angles to both.", "Spins at the conduction edge: the band's two branches lie 254 meV apart, with their spins roughly along [1 0 1]. The edge is a valley away from the k-points at which time reversal makes them meet, so it has no linear coefficient. Of such points the band comes nearest to the edge at the zone-boundary point k = (0, 0, 0.5), 57 meV higher, near which its branches part by 2αk, with α of 0.64 eV Å roughly along [2 0 1], 0.29 along [1 0 −2], and 0.07 at right angles to both."]}, "run_times": {"this_property": ["r²SCAN single point, 2 runs (9 atoms): 10 s (36 k-points) and 26 s (144 k-points) on 4 vCPUs (Intel Xeon).", "r²SCAN single point with band energies (9 atoms, 36 k-points, bands at 79 k-points): 20 s on 16 vCPUs (Intel Xeon).", "r²SCAN single point with band energies, 2 runs (9 atoms, 36 k-points): 14 s (bands at 23 k-points) and 15 s (bands at 15 k-points) on 4 vCPUs (Intel Xeon).", "r²SCAN+SOC single point with band energies (9 atoms, 36 k-points, with a search for the band edges over many further k-points): 39 s on 16 vCPUs (Intel Xeon).", "Together these used 20 vCPU-minutes."]}}